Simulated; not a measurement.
{"formula": "NiIrZnIn", "space_group": "F-43m", "property": "magnetic ground state among collinear orders", "method": {"name": "r²SCAN", "program": "dft", "known_error": "On metals of V to Ni other than oxides and halides in our tests, it told rightly whether a magnet has a net moment or is an antiferromagnet in 82 of 96, made strong magnets' net moments 14% too large on average, and gave moments to 13 of 22 that have no magnetic order. Its competing phases and elements may have used any of our builds. Put on one zero, their energies agreed within 0.13 meV per atom in nine of ten, but about one magnetic run in fifty ended in another state."}, "notes": ["The moments are spins alone, and a site's is that within a sphere whose radius is about 0.4 of its atom's shortest bond.", "The values with spin–orbit coupling rest on a further run, with no atom moved and the spins started along c. All the others leave it out.", "The polarisation is averaged over about 0.1 eV.", "Moments that are too large can reverse the polarisation's sign, as they do in iron.", "In our tests r²SCAN made most magnetic metals' net moments too large, a few by over half. A weak moment can be several times too large, and even a large one may not be real."], "caution": "Some of these results are doubtful; see the notes after them.", "values": {"magnetic_order": "ferromagnetic", "kind_of_order_is_decided_in_this_method": false, "net_moment_μB_per_formula_unit": 0.29, "magnetisation_T": 0.058, "site_moments_μB": {"Ni": 0.26, "Ir": 0.07}, "spin_polarisation_at_fermi_level_percent": 0, "with_spin_orbit": {"sizes_of_spin_moments_μB": {"Ni": 0.19}, "net_spin_moment_μB_per_formula_unit": 0.21}, "without_it_on_the_same_k_points": {"sizes_of_spin_moments_μB": {"Ni": 0.21}, "net_spin_moment_μB_per_formula_unit": 0.23}, "list_of_orders": [{"order": "parallel spins (0.4 μB on Ni)", "energy_meV_per_magnetic_atom": 0}, {"order": "spins opposed in 2/3 of the Ni–Ni pairs at 4.35 Å (0.4 μB on Ni)", "energy_meV_per_magnetic_atom": 10.2}, {"order": "spins opposed in 1/3 of the Ni–Ni pairs at 4.35 Å", "energy_meV_per_magnetic_atom": 16.3}, {"order": "no moments", "energy_meV_per_magnetic_atom": 24}]}, "structure": {"cell": {"a": 6.145}, "sites": [["Ni", "4a", 0, 0, 0], ["Ir", "4b", 0.5, 0.5, 0.5], ["Zn", "4c", 0.25, 0.25, 0.25], ["In", "4d", 0.75, 0.75, 0.75]], "relaxed_in": "r²SCAN", "starting_structure": "a calculated one from the Alexandria database"}, "ground_state": {"method": "r²SCAN", "program": "dft", "energy_above_hull_meV_per_atom": 79}, "notes_on_the_results": {"notes": ["By their coarse meshes of k-points, the list's energies can be several meV off.", "The magnetic order is undecided, since the lowest states are too close to rank with confidence. The values are for one of them. DFT often gives a metal weak moments that the real one lacks, so this one's may not be real.", "This is the lowest state found from five collinear starts. The list's distances and energies, per Ni, are from rougher runs with fewer k-points, on the structure relaxed from parallel spins. With the full k-points, and relaxed only where that promised a gain, the best other state lies 2.7 meV per Ni higher."]}}